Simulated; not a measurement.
{"formula": "SrN2Br2", "space_group": "C2/m", "property": "effective masses", "method": {"name": "r²SCAN+rVV10 without spin–orbit coupling or phonons, as the bare bands' conductivity masses, averaged over each edge's carriers at 300 K", "program": "The DFT code and BoltzTraP2 26.3.1", "known_error": "We have no test on bands as narrow as its holes', whose masses depend strongly on the functional, and whose real carriers often hop as small polarons, while in our tests the electrons' masses of 12 semiconductors were 8% off HSE06's."}, "notes": ["The layers lie in the ab plane.", "A carrier's mass is the harmonic mean over directions.", "The distance to the next band is the least at one k-point, among the states within 0.1 eV of the edge.", "Coordinates of k are in the reciprocal axes of the conventional cell.", "The remaining notes are on the crystal's structure and ground state.", "The gap in r²SCAN+rVV10 is typically 20 to 30% too narrow, by our tests."], "caution": "The crystal's structure or ground state is in some doubt; see the notes after the results.", "structure": {"cell": {"a": 7.852, "b": 4.553, "c": 9.161, "beta": 99.6}, "sites": [["Sr", "2a", 0, 0, 0], ["N", "4i", 0.0469, 0, 0.4621], ["Br", "4i", 0.3671, 0, 0.1725]], "relaxed_in": "r²SCAN+rVV10", "starting_structure": "a calculated one from the Alexandria database"}, "values": {"electron_mass_mₑ": 1.6, "electron_masses_by_direction_mₑ": {"at 8° from a": 1.3, "along b": 1.7, "at 8° from the normal to the ab plane": 2.1}, "electron_mass_within_layers_mₑ": 1.5, "electron_density_of_states_mass_mₑ": 2.5, "effective_density_of_conduction_states_at_300_K_per_cm3": 9.7e+19, "conduction_bottom_at": "Γ", "distance_to_the_next_conduction_band_eV": 0.26, "hole_mass_mₑ": 6.7, "hole_masses_by_direction_mₑ": {"at 2° from a": 4.5, "along b": 5.1, "at 2° from the normal to the ab plane": 34}, "hole_mass_within_layers_mₑ": 4.8, "hole_density_of_states_mass_mₑ": 12, "effective_density_of_valence_states_at_300_K_per_cm3": 1e+21, "valence_top_at": "near k = (0.37, 0, −0.2)", "distance_to_the_next_valence_band_eV": 0.07}, "ground_state": {"method": "r²SCAN+rVV10", "program": "dft", "energy_above_hull_meV_per_atom": 49, "magnetic_order": "none"}, "notes_on_the_results": {"notes": ["The remaining notes are on the crystal's structure and ground state.", "Started from a learned potential's guess instead, DFT relaxes the crystal into another form, with space group P-3m1 and 29.05 Å³ per atom, which is 6 meV per atom lower, and which the energy above the hull doesn't count."]}, "run_times": {"this_property": ["r²SCAN+rVV10 single point with band energies, 2 runs (5 atoms, 50 k-points): 7 s (bands at 1 k-point) and 8 s (bands at 95 k-points) on 4 vCPUs (Intel Xeon).", "r²SCAN+rVV10 single point with band energies, 4 runs (5 atoms, 50 k-points): from 5 s (bands at 290 k-points) to 7 s (bands at 320 k-points) on 16 vCPUs, summing to 23 s.", "BoltzTraP2, band interpolation and Boltzmann transport (5 atoms, 5 bands, 582 irreducible k-points): 14 s on 4 vCPUs (AMD EPYC).", "Together these used 8.1 vCPU-minutes."]}}